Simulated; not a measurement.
{"formula": "SmCoGa5", "space_group": "P4/mmm", "property": "plasma frequency and Fermi velocity", "method": {"name": "r²SCAN", "program": "Our DFT code and BoltzTraP2 26.3.1", "known_error": "In our tests on 28 metals, its plasma frequencies missed the measured ones by 13% in the median and were mostly too high, most of all in the magnets Fe and FeSn, at 1.7 and 2.6 times the measured."}, "notes": ["BoltzTraP2 interpolated the bands from 1008 irreducible k-points. The sums over the Fermi surface are at 300 K, without spin–orbit coupling. The plasma frequency is Drude's, unscreened. All electrons are taken to have one mean free path λ, which isn't calculated. Correlations that make electrons heavier are left out.", "The remaining notes are on the crystal's structure and ground state.", "Sm is calculated as trivalent, with its 4f electrons held in the core, so their moment and levels are left out. Its PAW file is pslibrary's, regenerated with an added f projector that was set by agreement with VASP.", "r²SCAN puts the magnetic metals Cr, Fe and Co too low in energy beside many of their compounds, so one that has been made can seem unstable, most of all where that element is among its competing phases."], "values": {"plasma_frequency_eV": 4.78, "rms_fermi_velocity_1e5_m_per_s": 7.68, "resistivity_times_mean_free_path_1e-16_ohm_m2": 16.9, "lowest_plasma_frequency_eV": 3.57, "highest_plasma_frequency_eV": 5.28, "resistivity_times_mean_free_path_along_best_axis_1e-16_ohm_m2": 14.0, "resistivity_times_mean_free_path_along_worst_axis_1e-16_ohm_m2": 28.9}, "structure": {"cell": {"a": 4.216, "c": 6.839}, "sites": [["Sm", "1a", 0, 0, 0], ["Co", "1b", 0, 0, 0.5], ["Ga", "1c", 0.5, 0.5, 0], ["Ga", "4i", 0, 0.5, 0.3147]], "relaxed_in": "r²SCAN", "starting_structure": "a calculated one from the Materials Project"}, "ground_state": {"method": "r²SCAN", "program": "our DFT code", "energy_above_hull_meV_per_atom": 8, "magnetic_order_without_4f_moments": "none"}, "notes_on_the_results": {"notes": ["The plasma frequency is 5.28 eV in the ab plane and 3.57 along c, with a root mean square of 4.78. On their own k-mesh, these sums have 0.26 states per eV and atom at the Fermi level.", "The resistivity times λ is 14.0 × 10⁻¹⁶ Ω m² in the ab plane and 28.9 along c, with a harmonic mean of 16.9."]}, "run_times": {"this_property": ["Our DFT code, r²SCAN single point with band energies, 2 runs (7 atoms, 384 k-points): 12 s (bands at 72 k-points) and 14 s (bands at 168 k-points) on 4 vCPUs (AMD EPYC).", "Our DFT code, r²SCAN single point with band energies, 5 runs (7 atoms, 384 k-points): from 7 s (bands at 320 k-points) to 14 s (bands at 1,008 k-points) on 16 vCPUs (AMD EPYC), summing to 51 s.", "BoltzTraP2, band interpolation and Boltzmann transport, 4 runs (7 atoms, 5 bands): from 6 s (72 irreducible k-points) to 13 s (1,008 irreducible k-points) on 4 vCPUs (AMD EPYC), summing to 36 s.", "Together these used 18 vCPU-minutes."]}}